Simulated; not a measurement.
{"formula": "C6H14N4O6", "space_group": "P2_1/c", "property": "effective masses", "method": {"name": "r²SCAN+rVV10 without spin–orbit coupling or phonons, as the bare bands' conductivity masses, averaged over each edge's carriers at 300 K", "program": "The DFT code and BoltzTraP2 26.3.1"}, "notes": ["A carrier's mass is the harmonic mean over directions.", "The distance to the next band is the least at one k-point, among the states within 0.1 eV of the edge.", "A density-of-states mass gives the effective density of states at 300 K, and can lie under the conductivity mass where a band isn't parabolic.", "Coordinates of k are in the reciprocal axes of the conventional cell.", "The remaining notes are on the crystal's structure and ground state.", "In a crystal of molecules, the gap in r²SCAN+rVV10 was typically 35 to 45% narrower than by G₀W₀ in our tests."], "values": {"electron_mass_mₑ": 19, "electron_masses_by_direction_mₑ": {"at 11° from the normal to the bc plane": 12, "along b": 21, "at 11° from c": 36}, "electron_density_of_states_mass_mₑ": 14, "effective_density_of_conduction_states_at_300_K_per_cm3": 1.4e+21, "conduction_bottom_at": "near k = (0.38, 0, −0.69)", "distance_to_the_next_conduction_band_eV": 0.0, "hole_mass_mₑ": 8.3, "hole_masses_by_direction_mₑ": {"at 4° from a": 3.5, "along b": 18, "at 4° from the normal to the ab plane": 42}, "hole_density_of_states_mass_mₑ": 8.6, "effective_density_of_valence_states_at_300_K_per_cm3": 6.3e+20, "valence_top_at": "zone-boundary point k = (0.5, 0, 0)", "distance_to_the_next_valence_band_eV": 0.0}, "structure": {"cell": {"a": 4.914, "b": 10.496, "c": 10.011, "beta": 106.05}, "sites": [["C", "4e", 0.0641, 0.1584, 0.2352], ["C", "4e", 0.3395, 0.0895, 0.0787], ["C", "4e", 0.4027, 0.5359, 0.0353], ["H", "4e", 0.0661, 0.6569, 0.7468], ["H", "4e", 0.1448, 0.5092, 0.1545], ["H", "4e", 0.168, 0.7293, 0.1432], ["H", "4e", 0.2304, 0.2219, 0.6182], ["H", "4e", 0.1933, 0.0518, -0.016], ["H", "4e", 0.4165, 0.0114, 0.1508], ["H", "4e", 0.5165, 0.1338, 0.051], ["O", "4e", 0.0457, 0.0433, 0.2721], ["O", "4e", 0.2825, 0.0396, 0.6053], ["O", "4e", 0.3703, 0.651, 0.0242], ["N", "4e", 0.0543, 0.747, 0.7102], ["N", "4e", 0.2073, 0.1859, 0.1432]], "relaxed_in": "r²SCAN+rVV10", "starting_structure": "a measured one from the Crystallography Open Database"}, "ground_state": {"method": "r²SCAN+rVV10", "program": "dft", "energy_above_hull_meV_per_atom": 110, "magnetic_order": "none"}, "notes_on_the_results": {"notes": ["The conduction band comes within 0.02 eV of its bottom at the zone-boundary point k = (0.5, 0, 0) too.", "The remaining notes are on the crystal's structure and ground state.", "Its volume ends 10% smaller than in the measured structure from which it began. The calculation leaves out thermal and zero-point expansion.", "Another structure of this formula, a measured one (COD 2101616) in space group P2_1/c too, made of separate CH₄ON₂ and C₄H₆O₄ groups, lies 39 meV per atom below the crystal."], "on_the_method": {"known_error": "We have no test on crystals of molecules or on bands as narrow as its electrons' and holes', whose masses depend strongly on the functional, and whose real carriers often hop as small polarons."}}, "run_times": {"this_property": ["r²SCAN+rVV10 single point with band energies, 6 runs (60 atoms, 24 k-points): from 6 s (bands at 2 k-points) to 46 s (bands at 320 k-points) on 16 vCPUs (AMD EPYC), summing to 2.7 min.", "BoltzTraP2, band interpolation and Boltzmann transport (60 atoms, 6 bands, 235 irreducible k-points): 4 s on 4 vCPUs (AMD EPYC).", "Together these used 44 vCPU-minutes."]}}